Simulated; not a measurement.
{"formula": "Sc4RhPd2", "space_group": "R-3m", "property": "relaxed structure and formation energy", "method": {"name": "r²SCAN", "program": "dft", "known_error": "On alloys and other crystals with few anions or none in our tests, it missed measured formation enthalpies by 0.05 eV per atom and volumes by 1.5% on average. Its competing phases and elements may have used any of our builds. Put on one zero, their energies agreed within 0.13 meV per atom in nine of ten, but about one magnetic run in fifty ended in another state."}, "notes": ["A learned potential took the relaxation's first steps, and DFT finished it. No distortion of lower symmetry was looked for, except any that an order of spins or orbitals brings, so the crystal may be unstable against one.", "The hull is built from a list of measured and predicted phases of these elements, in the same method. Most of those were relaxed by a learned potential and then loosely by DFT, which in a few left the potential's cell as it was.", "In our tests the cohesive energies of 22 transition metals missed by 0.4 eV per atom on average, and a compound carries its elements' errors in proportion.", "The states at the Fermi level are averaged over about 0.1 eV.", "A label such as Sc1 counts that element's sites, in the structure's order.", "The formation energy is relative to hcp Sc (ferromagnetic in r²SCAN, unlike the real metal; the moments lower that metal by about 40 meV per Sc atom), fcc Rh and fcc Pd (ferromagnetic in r²SCAN, unlike the real metal; the moments lower that metal by about 10 meV per Pd atom).", "Our list of phases has no other structure of this formula, so none was compared."], "values": {"formation_energy_eV_per_atom": -0.801, "energy_above_hull_meV_per_atom": 49, "cohesive_energy_eV_per_atom": 5.05, "band_gap_eV": 0.0, "states_at_fermi_level_per_eV_per_atom": 0.43, "unenhanced_sommerfeld_coefficient_mJ_per_K2_per_mol_of_atoms": 1.01, "density_g_per_cm3": 6.05, "volume_Å3_per_atom": 19.43, "magnetic_order": "none", "dimensions_of_bonding": 3, "is_polar": false, "nearest_neighbours_Å": {"Sc–Pd": 2.78, "Sc–Rh": 2.81}, "neighbours": {"Sc1": "1 Rh at 2.81 Å, 4 Pd (3 at 2.81 and 1 at 2.86 Å) and 6 Sc (3 at 3.23 and 3 at 3.25 Å)", "Sc2": "4 Pd (3 at 2.78 and 1 at 2.79 Å), 3 Rh at 2.81 Å and 6 Sc (3 at 3.23 and 3 at 3.26 Å)", "Rh": "8 Sc at 2.81 Å and 6 Pd at 3.22 Å", "Pd": "8 Sc at 2.78 to 2.86 Å and 3 Rh at 3.22 Å"}, "lowest_mixture_of_other_formulas": [{"formula": "Sc2Pd", "space_group": "Fd-3m", "share_of_atoms": 0.429, "formation_energy_eV_per_atom": -0.662, "structure_is_from": "the Materials Project"}, {"formula": "ScRh", "space_group": "Pm-3m", "share_of_atoms": 0.286, "formation_energy_eV_per_atom": -1.075, "structure_is_from": "the Materials Project"}, {"formula": "ScPd", "space_group": "Pm-3m", "share_of_atoms": 0.286, "formation_energy_eV_per_atom": -0.908, "structure_is_from": "the Materials Project"}], "energy_above_that_mixture_meV_per_atom": 49}, "structure": {"cell": {"a": 4.572, "c": 22.536}, "sites": [["Sc", "6c", 0, 0, 0.1247], ["Sc", "6c", 0, 0, 0.3756], ["Rh", "3a", 0, 0, 0], ["Pd", "6c", 0, 0, 0.2517]], "relaxed_in": "r²SCAN", "before_relaxation": {"source": "a guess, made by putting other elements into a known structure and scaling its cell", "space_group": "R-3m", "cell": {"a": 4.607, "c": 22.426}, "sites": [["Sc", "6c", 0, 0, 0.1262], ["Sc", "6c", 0, 0, 0.377], ["Rh", "3a", 0, 0, 0], ["Pd", "6c", 0, 0, 0.2509]]}}, "notes_on_the_results": {"notes": ["No lower state came from starting with parallel spins."]}, "run_times": {"relaxation_and_ground_state": ["The learned potential PET-MAD, first guess at the structure, which DFT may not use (7 atoms): 9 s on 4 vCPUs (AMD EPYC).", "r²SCAN single point, 5 runs (7 atoms): from 5 s (256 k-points, light settings) to 16 s (864 k-points) on 4 vCPUs (AMD EPYC), summing to 52 s.", "r²SCAN relaxation (7 atoms, 256 k-points, 5 steps): 9 s on 4 vCPUs (AMD EPYC).", "r²SCAN single point with band energies (7 atoms, 392 k-points, bands at 154 k-points): 17 s on 4 vCPUs (AMD EPYC).", "Together these used 5.8 vCPU-minutes."]}}